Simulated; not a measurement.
{"step": "Ru(C6H6)(chd)* → Ru(C6H6)* + chd*", "covered_by": "CH3CH(CH2)CH3*, 3 in the cell, or 1.9 a nm²", "abbreviations": {"CH3CH(CH2)CH3": "isobutyl, C4H9", "chd": "1,3-cyclohexadiene, C6H8", "C6H6": "benzene, C6H6"}, "face": "RuAl(100)", "about": "Part of a network of reactions for the thermal atomic layer deposition of RuAl on itself. The slab was cut from the crystal at rev-vdW-DF2's lattice (a = 2.993 Å), and is 8.8 Å thick, with its lowest 57% of atoms held and Al outermost. In rev-vdW-DF2 it had the lowest surface energy of 8 endings of 5 low-index faces that aren't polar, each in its smallest cell, at chemical potentials midway between those of the film's equilibria with its two neighbouring solids. In rev-vdW-DF2's tests of this slab with Cl, CO and an adatom, a finer k-mesh than the energies' moved an energy of adsorption by up to 0.02 eV (0.9%), a wider cell (where the site was the same) by 0.02 eV (0.9%), and more held layers by 0.02 eV (1.2%), where the percentages are of those energies' mean size.", "method": "Plane-wave PAW DFT in our DFT code. rev-vdW-DF2 made the structures and vibrations, from starts that learned potentials proposed, and r²SCAN+rVV10, optB88-vdW and RPBE are single points on those structures. optB88-vdW is close kin to rev-vdW-DF2, so their agreement shows little. RPBE has no dispersion, so it binds large fragments too weakly, to the slab and to each other. A star marks what is adsorbed. Energies are electronic, with no zero-point energy unless they say so. PET-MAD ran with D3 dispersion. The slab is Al72Ru54, with its lowest 72 atoms held, in a cell of 1.61 nm² by 30 Å, with a dipole correction. Its k-mesh is 2×2 shifted for structures and 3×3 for energies, which are extrapolated from a Gaussian smearing of 0.2 eV. Each energy had a search for lower electronic states. rev-vdW-DF2's also tested for a magnet, and the other methods have spin only where it found one. In a bond or a structure the slab's atoms are marked (s) and the layer's (l), and z is from the slab's highest atom under the layer alone. Atoms count as bonded within 1.22 times the sum of their covalent radii plus 0.1 Å, and hollows of different stacking aren't told apart. Wavenumbers are with the slab held still, so by the reduced mass the stretch of a bond to one of its atoms is too low, by up to about half where that atom is much the lighter. The layer is held still too, so the stretch of a heavy atom's bond to one of its light atoms can be several times too low. The layer's copies are spectators, and whatever the equation names is added to them. Every structure has that same count, which stay whole on the slab but are arranged anew, and its energy is taken against the layer alone, as its own search arranged it, which needn't be the lowest way. What is added can squeeze the spectators into the rest of a small cell, which can cost more than on a wide face at this coverage. Only a metal atom that is added, bare or in a complex, may bond to spectators, and not if one of its ligands is their like. Any other bond to one counts as another species, and so as another step. Whether such a layer would form, or last at a process's temperature, isn't tested here. Each reactant and product is at its lowest found, in a cell of its own with the whole layer. But Ru(C6H6)(chd)* was sought by landing the free molecule, so a lower form may lie behind a barrier. A path may pass through such a form, and the values still count from the given one.", "the_layer_alone_in_rev-vdW-DF2": {"copies_by_their_bonds": {"C to 1 Al": 3}}, "search": "The learned potential PET-MAD began 64 scans, tried tops in 272 further arrangements of the spectators, and refined the lowest. DFT tried 4 of its lowest paths, and a lower one may exist. Moves between sites, of the spectators too, are taken to be faster than the step.", "known_errors": ["Against 15 barriers of small molecules on Ru, Rh, Ir and NiAl, derived from measurements (three are those of functionals that match molecular beams, one of them RPBE), the mean absolute error was 0.41 eV (46% of the mean size) in rev-vdW-DF2, 0.50 (55%) in r²SCAN+rVV10, 0.35 (39%) in optB88-vdW and 0.16 (18%) in RPBE. On average rev-vdW-DF2 put the 7 from the gas 0.56 eV (77%) too low, the 5 splittings on the surface 0.29 eV (31%) too low and the 3 recombinations 0.28 eV (22%) too high. In rev-vdW-DF2, 29 differences between them of over 0.2 eV (0.87 on average) were 58% off, and 86% had the right sign. So rev-vdW-DF2 missed our pass mark (0.2 eV and 25%, with differences under 50% off and 85% right in sign). RPBE met it. Trends between faces are barely tested. No measured case had a halogen, a precursor or a large ligand, or was on Mo or a silicide.", "In all 26 whole reactions that were checked against tabulated enthalpies (of metal halides, carbonyls and RuO₄), all four methods put the way from the gaseous precursor to the film too far uphill, by a mean 1.6 to 1.9 eV a molecule (47% to 57% of the mean size). Their spread doesn't show this error, and how it's shared among the steps is unknown.", "That check is of clean faces. Among spectators only two values were checked, water's binding among O on Ru and CO's barrier to burning among O on Rh (with 0.44 of a layer, against the measured 0.5), and the mean absolute error was 0.18 eV (20% of the mean size) in rev-vdW-DF2, 0.33 (37%) in r²SCAN+rVV10, 0.18 (21%) in optB88-vdW and 0.27 (30%) in RPBE. These are too few for a pass.", "A lower arrangement may exist. A fragment that is no step's reactant has seldom had such a start.", "Of 161 random states and tops on covered faces, a search twice as long from another seed found one lower by over 0.1 eV for 29 (18%), by 1.12 eV at most, and only a higher one for 25. It found one for 1 of the 2 that had none.", "In 14 random cases with no spin in the narrower cells, VASP's r²SCAN+rVV10 gave the saddles' heights over their two ends within 0.008 eV of this program's on average (1.0% of their mean size), and 0.04 eV at worst."], "outcome": "On the lowest proposed path DFT found no saddle, and its products relaxed straight back to the reactants. The path may rise further, so the barrier is a lower bound for it. The top is no stationary point: DFT relaxed it with its reacting coordinates held where PET-MAD's path was highest, and with springs on any other bond within the adsorbate that was about to part.", "rates": {"about": "By transition-state theory, at kT/h over the highest in free energy of the top and the two sides, with no tunnelling, diffusion or count of equivalent paths. Where two fragments meet, a constant is per site, and is to be multiplied by both coverages. The adsorbate's atoms vibrate harmonically on a rigid slab, with imaginary modes and those under 50 cm⁻¹ raised to that, which understates the entropy of what is loosely bound. They leave out the layer's own vibrations and the entropy of its arrangements. The products apart have no energy here, so no rise to them is counted.", "°C": [200, 300, 400]}, "in_rev-vdW-DF2": {"apart": {"Ru(C6H6)(chd)*": "C to 1 Al (×3)"}, "along_the_path": {"before": {"eV_against_the_top_on_the_structures_mesh": -1.13, "parting_Ru1–C14_Å": 2.04, "bonded": "C to 1 Al (×4)"}, "top": {"eV_against_the_top_on_the_structures_mesh": 0.0, "parting_Ru1–C14_Å": 3.06, "bonded": "C to 1 Al (×4)"}}, "at_the_top": {"bonds_to_the_slab_Å": {"C4–Al(s)": [2.15], "C6–Al(s)": [2.06], "C16–Al(s)": [2.08], "C26–Al(s)": [2.11]}, "own_bonds_Å": {"C2–C4": 1.47, "C4–C6": 1.56, "C6–C8": 1.54, "C8–C11": 1.54, "C2–C14": 1.36, "C11–C14": 1.51, "Ru1–C18": 2.05, "C16–C18": 1.47, "Ru1–C20": 2.08, "C18–C20": 1.45, "Ru1–C22": 2.09, "C20–C22": 1.44, "Ru1–C24": 2.17, "C22–C24": 1.43, "C16–C26": 1.54, "C24–C26": 1.49}, "bader_charge_e": -2.34, "bader_charges_e": {"Ru1": 0.41, "C2": -0.03, "C4": -0.54, "C6": -0.58, "C8": 0.05, "C11": 0.04, "C14": -0.11, "C16": -0.51, "C18": -0.15, "C20": -0.16, "C22": -0.12, "C24": -0.07, "C26": -0.51}, "work_function_eV": {"the_layer_alone": 3.75, "with_it": 3.66}, "moment_of_the_cell_μB": 0.72, "wavenumbers_cm-1": "57i 41 55 88 91 101 128 140 161 178 196 230 291 327 367 377 442 456 461 506 522 533 547 550 584 641 727 736 738 801 816 820 840 864 869 878 905 915 919 937 947 969 972 1013 1031 1040 1048 1062 1103 1113 1115 1153 1210 1214 1234 1253 1259 1285 1309 1311 1359 1366 1388 1407 1417 1441 1549 2810 2829 2874 2885 2906 2923 2924 2942 2982 3005 3024 3043 3065 3071", "to_the_nearest_spectators_Å": ["H25–H(l) 2.04", "H23–H(l) 2.27", "H7–H(l) 2.48"]}}, "notes": ["On the clean face's lowest proposed path DFT found no saddle, as it only rises towards the products, so there is no top to compare.", "Ru(C6H6)(chd)* is bound differently on the clean face (no bond to the slab), so the two faces' values are of unlike states.", "In RPBE the reactant lies above the free molecule at this structure, so barriers and rates from that state mean little there."], "run_times": ["a search for a fragment's layers with the learned potential PET-MAD (269 atoms): 10,760 s on 16 vCPUs (AMD EPYC).", "anneals by molecular dynamics, and relaxations with a learned potential, and not DFT (165 atoms): 103 s on one shared H100.", "relaxations with a learned potential, and not DFT (165 atoms): 2 s on one shared H100.", "rev-vdW-DF2 relaxation of a slab in our DFT code, 4 runs (165 atoms): 365 to 1,271 s each on 16 vCPUs (AMD EPYC, Intel Xeon).", "rev-vdW-DF2 single point on a slab in our DFT code, with a search for lower electronic states, 3 runs (165 atoms): 59 to 445 s each on 16 vCPUs (AMD EPYC, Intel Xeon).", "a search for a fragment's poses with the learned potential PET-MAD (153 atoms): 1,210 s on 16 vCPUs (AMD EPYC).", "a search for a step's saddles with the learned potential PET-MAD, 2 runs (153 to 192 atoms): 7,518 to 17,159 s each on 16 vCPUs (AMD EPYC, Intel Xeon).", "a search for a fragment's poses among spectators with the learned potential PET-MAD (192 atoms): 662 s on 16 vCPUs (AMD EPYC).", "rev-vdW-DF2 search for a saddle and its ends in our DFT code, with the learned potential PET-MAD choosing the steps (192 atoms): 27,695 s on 16 vCPUs (Intel Xeon).", "r²SCAN+rVV10 single point on a slab in our DFT code, with a search for lower electronic states (165 atoms): 308 s on 16 vCPUs (AMD EPYC).", "optB88-vdW single point on a slab in our DFT code, with a search for lower electronic states (165 atoms): 137 s on 16 vCPUs (AMD EPYC).", "RPBE single point on a slab in our DFT code, with a search for lower electronic states (165 atoms): 91 s on 16 vCPUs (AMD EPYC).", "rev-vdW-DF2 single point on a slab in our DFT code, with a search for lower electronic states (192 atoms): 228 s on 32 vCPUs (AMD EPYC).", "r²SCAN+rVV10 single point on a slab in our DFT code, with a search for lower electronic states (192 atoms): 251 s on 32 vCPUs (AMD EPYC).", "optB88-vdW single point on a slab in our DFT code, with a search for lower electronic states (192 atoms): 173 s on 32 vCPUs (AMD EPYC).", "RPBE single point on a slab in our DFT code, with a search for lower electronic states (192 atoms): 145 s on 32 vCPUs (AMD EPYC).", "rev-vdW-DF2 force constants of an adsorbate by finite differences in our DFT code, 5 runs (192 atoms): 1,569 to 5,536 s each on 16 vCPUs (AMD EPYC, Intel Xeon)."]}